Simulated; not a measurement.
{"series": "The Ru–Si system: Hall coefficients", "what_changes": "the structure, and the share of Si where the formulas differ", "about": "These values are gathered from the members' own records, and the series may have further members that aren't given here. A pair of members is compared in the methods that have both. The methods disagree on it if two put it in opposite orders, each by more than any stated margin, and it's otherwise too close to tell if one is within that margin. Signs are counted likewise. A percentage is null where the mean size is within the margin. Agreement between methods doesn't show that they're right.", "quantities": [{"quantity": "the mean weak-field Hall coefficient at 295 K, for equal mean free paths, in 1e-10 m³/C", "methods_and_checks": ["Plane-wave PAW DFT, on perfect crystals at zero pressure, some of which may really be disordered, or stable only at another pressure or temperature. The main method is r²SCAN. Every method takes the main one's 0 K lattice. The transport is semiclassical, and the scattering isn't calculated: all states are assumed to have equal paths. The mean is a third of the Hall tensor's trace, and is negative for electrons. Our Hall coefficients missed their lab check, which was fixed beforehand for equal paths. In 15 nonmagnetic compounds at room temperature, two of them silicides and none an aluminide, the main method's differed from the measured ones by a median 59%, with one sign wrong, and 5 of 14 elements' signs were wrong too. For equal times the compounds' differed by 57%, with no sign wrong. With the phonons' own scattering they differed by 39%, with no sign wrong, in the 14 that gave a value. Most of the measurements are of films or were read off figures, and three doubtful ones were left out. Other studies of three of our worst misses, which we looked for only afterwards, differ from those used by up to tenfold and lie nearer to ours, so these figures may overstate our errors up to twofold."], "members": [{"member": "Ru2Si (Pnma)", "note": "In HSE06 the program warned of a possible lower state, with a gap or unpaired spins, though true metals can get that warning too. None was searched for. For a field along at least one axis, the Hall coefficient's sign depends on the scattering.", "r²SCAN": 0.948, "PBEsol": 0.961, "LAK": 0.872, "HSE06": 0.675, "r²SCAN with spin–orbit coupling": 0.995}, {"member": "Ru5Si3 (Pbam)", "note": "In HSE06 the program warned of a possible lower state, with a gap or unpaired spins, though true metals can get that warning too. None was searched for. The mean Hall coefficient's sign depends on the scattering: r²SCAN's for equal paths is the opposite of that for equal times, and so may be wrong. In r²SCAN its bands' parts of the mean Hall coefficient for equal paths nearly cancel, so unequal scattering could change even its sign. In r²SCAN its ρλ differs 2.3-fold between directions, so a polycrystal's Hall coefficient can lie far from this mean. In r²SCAN, LAK and r²SCAN with spin–orbit coupling the Hall tensor's terms change sharply with energy, which our row of energies may not resolve, so at 295 K it may be 10% off or more.", "r²SCAN": 0.2, "PBEsol": 0.479, "LAK": -0.513, "HSE06": -0.803, "r²SCAN with spin–orbit coupling": 0.554}, {"member": "RuSi (Pm-3m)", "note": "The mean Hall coefficient's sign depends on the scattering: r²SCAN's for equal paths is the opposite of that for the phonons' own scattering in r²SCAN, PBEsol and RPBE, and so may be wrong.", "r²SCAN": -2.56, "PBEsol": -2.13, "LAK": -1.62, "HSE06": -2.05, "r²SCAN with spin–orbit coupling": -3.58}], "agreement": {"margin": 0.05, "all methods": {"on_each_member's_sign": {"agree": 2, "disagree": 1}, "on_each_pair's_order": {"agree": 3, "disagree": 0}}, "PBEsol against r²SCAN": {"on_each_member's_sign": {"agree": 3, "disagree": 0}, "on_each_pair's_order": {"agree": 3, "disagree": 0}, "mean_difference": 0.241, "mean_absolute_difference_as_percent_of_the_mean_size": 19.5, "mean_absolute_difference_in_changes_between_members_as_percent_of_their_mean_size": 11.9}, "LAK against r²SCAN": {"on_each_member's_sign": {"agree": 2, "disagree": 1}, "on_each_pair's_order": {"agree": 3, "disagree": 0}, "mean_difference": 0.0503, "mean_absolute_difference_as_percent_of_the_mean_size": 46.6, "mean_absolute_difference_in_changes_between_members_as_percent_of_their_mean_size": 47.1}, "HSE06 against r²SCAN": {"on_each_member's_sign": {"agree": 2, "disagree": 1}, "on_each_pair's_order": {"agree": 3, "disagree": 0}, "mean_difference": -0.255, "mean_absolute_difference_as_percent_of_the_mean_size": 48.2, "mean_absolute_difference_in_changes_between_members_as_percent_of_their_mean_size": 43.1}, "r²SCAN with spin–orbit coupling against r²SCAN": {"on_each_member's_sign": {"agree": 3, "disagree": 0}, "on_each_pair's_order": {"agree": 3, "disagree": 0}, "mean_difference": -0.206, "mean_absolute_difference_as_percent_of_the_mean_size": 38.3, "mean_absolute_difference_in_changes_between_members_as_percent_of_their_mean_size": 39.2}}}, {"quantity": "the mean weak-field Hall coefficient at 295 K, for equal relaxation times, in 1e-10 m³/C", "methods_and_checks": ["Plane-wave PAW DFT, on perfect crystals at zero pressure, some of which may really be disordered, or stable only at another pressure or temperature. The main method is r²SCAN. Every method takes the main one's 0 K lattice. The transport is semiclassical, and the scattering isn't calculated: all states are assumed to have equal times. The mean is a third of the Hall tensor's trace, and is negative for electrons. Our Hall coefficients missed their lab check, which was fixed beforehand for equal paths. In 15 nonmagnetic compounds at room temperature, two of them silicides and none an aluminide, the main method's differed from the measured ones by a median 59%, with one sign wrong, and 5 of 14 elements' signs were wrong too. For equal times the compounds' differed by 57%, with no sign wrong. With the phonons' own scattering they differed by 39%, with no sign wrong, in the 14 that gave a value. Most of the measurements are of films or were read off figures, and three doubtful ones were left out. Other studies of three of our worst misses, which we looked for only afterwards, differ from those used by up to tenfold and lie nearer to ours, so these figures may overstate our errors up to twofold."], "members": [{"member": "Ru2Si (Pnma)", "note": "In HSE06 the program warned of a possible lower state, with a gap or unpaired spins, though true metals can get that warning too. None was searched for. For a field along at least one axis, the Hall coefficient's sign depends on the scattering.", "r²SCAN": 1.69, "PBEsol": 1.66, "LAK": 1.7, "HSE06": 1.61, "r²SCAN with spin–orbit coupling": 1.71}, {"member": "Ru5Si3 (Pbam)", "note": "In HSE06 the program warned of a possible lower state, with a gap or unpaired spins, though true metals can get that warning too. None was searched for. The mean Hall coefficient's sign depends on the scattering: r²SCAN's for equal paths is the opposite of that for equal times, and so may be wrong. In r²SCAN its bands' parts of the mean Hall coefficient for equal paths nearly cancel, so unequal scattering could change even its sign. In r²SCAN its ρλ differs 2.3-fold between directions, so a polycrystal's Hall coefficient can lie far from this mean. In r²SCAN, LAK and r²SCAN with spin–orbit coupling the Hall tensor's terms change sharply with energy, which our row of energies may not resolve, so at 295 K it may be 10% off or more.", "r²SCAN": -0.493, "PBEsol": -0.08, "LAK": -0.966, "HSE06": -0.997, "r²SCAN with spin–orbit coupling": -0.061}, {"member": "RuSi (Pm-3m)", "note": "The mean Hall coefficient's sign depends on the scattering: r²SCAN's for equal paths is the opposite of that for the phonons' own scattering in r²SCAN, PBEsol and RPBE, and so may be wrong.", "r²SCAN": -1.28, "PBEsol": -1.36, "LAK": -0.638, "HSE06": -0.526, "r²SCAN with spin–orbit coupling": -1.32}], "agreement": {"margin": 0.05, "all methods": {"on_each_member's_sign": {"agree": 3, "disagree": 0}, "on_each_pair's_order": {"agree": 2, "disagree": 1}}, "PBEsol against r²SCAN": {"on_each_member's_sign": {"agree": 3, "disagree": 0}, "on_each_pair's_order": {"agree": 3, "disagree": 0}, "mean_difference": 0.101, "mean_absolute_difference_as_percent_of_the_mean_size": 15.1, "mean_absolute_difference_in_changes_between_members_as_percent_of_their_mean_size": 16.6}, "LAK against r²SCAN": {"on_each_member's_sign": {"agree": 3, "disagree": 0}, "on_each_pair's_order": {"agree": 2, "disagree": 1}, "mean_difference": 0.0597, "mean_absolute_difference_as_percent_of_the_mean_size": 32.5, "mean_absolute_difference_in_changes_between_members_as_percent_of_their_mean_size": 37.5}, "HSE06 against r²SCAN": {"on_each_member's_sign": {"agree": 3, "disagree": 0}, "on_each_pair's_order": {"agree": 2, "disagree": 1}, "mean_difference": 0.0567, "mean_absolute_difference_as_percent_of_the_mean_size": 38.6, "mean_absolute_difference_in_changes_between_members_as_percent_of_their_mean_size": 42.4}, "r²SCAN with spin–orbit coupling against r²SCAN": {"on_each_member's_sign": {"agree": 3, "disagree": 0}, "on_each_pair's_order": {"agree": 3, "disagree": 0}, "mean_difference": 0.137, "mean_absolute_difference_as_percent_of_the_mean_size": 14.2, "mean_absolute_difference_in_changes_between_members_as_percent_of_their_mean_size": 15.9}}}, {"quantity": "the transverse magnetoresistance at 295 K, in 10 T and for a path of 10 nm, in %", "methods_and_checks": ["Plane-wave PAW DFT, on perfect crystals at zero pressure, some of which may really be disordered, or stable only at another pressure or temperature. The main method is r²SCAN. Every method takes the main one's 0 K lattice. The transport is semiclassical, and the scattering isn't calculated: all states are assumed to have equal paths. It's a mean over three axes at right angles, and has no lab check."], "members": [{"member": "Ru2Si (Pnma)", "note": "In HSE06 the program warned of a possible lower state, with a gap or unpaired spins, though true metals can get that warning too. None was searched for.", "r²SCAN": 1.7, "PBEsol": 1.7, "LAK": 1.7, "HSE06": 1.4, "r²SCAN with spin–orbit coupling": 2.7}, {"member": "Ru5Si3 (Pbam)", "note": "In HSE06 the program warned of a possible lower state, with a gap or unpaired spins, though true metals can get that warning too. None was searched for.", "r²SCAN": 2.2, "PBEsol": 2.5, "LAK": 2.1, "HSE06": 1.5, "r²SCAN with spin–orbit coupling": 2.3}, {"member": "RuSi (Pm-3m)", "r²SCAN": 2.6, "PBEsol": 3.0, "LAK": 1.9, "HSE06": 1.8, "r²SCAN with spin–orbit coupling": 2.9}], "agreement": {"margin": 0.01, "all methods": {"on_each_member's_sign": {"agree": 3, "disagree": 0}, "on_each_pair's_order": {"agree": 1, "disagree": 2}}, "PBEsol against r²SCAN": {"on_each_member's_sign": {"agree": 3, "disagree": 0}, "on_each_pair's_order": {"agree": 3, "disagree": 0}, "mean_difference": 0.233, "mean_absolute_difference_as_percent_of_the_mean_size": 10.8, "mean_absolute_difference_in_changes_between_members_as_percent_of_their_mean_size": 44.4}, "LAK against r²SCAN": {"on_each_member's_sign": {"agree": 3, "disagree": 0}, "on_each_pair's_order": {"agree": 2, "disagree": 1}, "mean_difference": -0.267, "mean_absolute_difference_as_percent_of_the_mean_size": 12.3, "mean_absolute_difference_in_changes_between_members_as_percent_of_their_mean_size": 77.8}, "HSE06 against r²SCAN": {"on_each_member's_sign": {"agree": 3, "disagree": 0}, "on_each_pair's_order": {"agree": 3, "disagree": 0}, "mean_difference": -0.6, "mean_absolute_difference_as_percent_of_the_mean_size": 27.7, "mean_absolute_difference_in_changes_between_members_as_percent_of_their_mean_size": 55.6}, "r²SCAN with spin–orbit coupling against r²SCAN": {"on_each_member's_sign": {"agree": 3, "disagree": 0}, "on_each_pair's_order": {"agree": 2, "disagree": 1}, "mean_difference": 0.467, "mean_absolute_difference_as_percent_of_the_mean_size": 21.5, "mean_absolute_difference_in_changes_between_members_as_percent_of_their_mean_size": 100.0}}}]}